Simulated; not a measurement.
{"material": "amorphous Ge₂₃Sb₁₁Ag₁₀Te₅₆", "family": "selector and phase-change alloys", "design": {"base": "Te", "second": "Ag", "second_percent": 10, "third": "Sb", "third_percent": 11, "fourth": "Ge", "fourth_percent": 23}, "nominal_atomic_percent": {"Ag": 10.0, "Ge": 23.0, "Sb": 11.0, "Te": 56.0}, "method": "One cell of this glass, which learned potentials quenched from the melt and DFT then relaxed. One cell's values scatter about the glass's. The melts were cooled under a load, which was chosen to bring six trial glasses near their measured densities. So fast a quench leaves more disorder than a real glass has, and the composition may really crystallise or unmix. VASP then calculated the cells in r²SCAN+rVV10 at one k-point, without spin. A cell counts as relaxed if no force is over 0.15 eV/Å. A learned potential proposes how the ions follow a strain or a field, and directions in which it slides are pinned. That can leave one cell's modulus a fifth too high. The moduli are Voigt's averages, an upper bound. Neighbours are counted within 0.4 Å of the sum of their covalent radii but not across four-membered rings, and their means are over the atoms. The mean bond length averages each kind of bond's median. The formation energy is from the elements' crystals and molecules, whose runs had their own cutoff and k-meshes, with no correction. The electrons' responses are plain r²SCAN's. The spectrum is of independent electrons on a finer mesh, with the empty bands raised by HSE06's shift. Tauc's line is fitted where α is 100,000 to 400,000 per cm. The index is at 1550 nm, from that spectrum alone. The index leaves out the defects' absorption, below the Tauc gap or under 0.25 eV in r²SCAN. A nearly gapless cell's index can be a fifth from the others'.", "check_against_measurements": {"summary": "Against measurements on chalcogenide films and glasses, this method's mean error, and its root-mean-square error in a change, were: density 3% low and 4% (32 cases, and 1 with no value); Young's modulus 14% low and 20% (32 cases); index 7% high and 11% (18 cases); dielectric constant κ 4% high and 24% (8 cases, and 2 with no value); Tauc gap 22% low and 29% (27 cases). Over amorphous materials of all sorts, they were 1% high and 2% for 50 bond lengths, and 1% high and 13% for 53 coordination numbers. Between like materials the Tauc gap did no better than predicting no change. There were too few cases to judge dielectric constant κ. No formation energy or thermal conductivity was compared.", "properties": {"density": {"bar": "met", "least_change_taken_as_resolved": "10%"}, "Young's modulus": {"bar": "missed, with an error in a change of 20%, against a bar of 13% and 44% for predicting no change", "least_change_taken_as_resolved": "22%"}, "refractive index": {"bar": "missed, with an error in a change of 11%, against a bar of 3.5% and 22% for predicting no change", "least_change_taken_as_resolved": "13%"}, "mean bond length": {"bar": "missed, with an error in a change of 2.7% among films, against a bar of 2% and 22% for predicting no change", "least_change_taken_as_resolved": "4%"}, "mean coordination number": {"bar": "missed, with an error in a change of 13% (15% among films), against a bar of 10% and 69% for predicting no change", "least_change_taken_as_resolved": "17%"}}, "failed": {"Tauc gap, between like materials": "an error in a change of 29%, against a bar of 9% and 24% for predicting no change"}}, "atoms_in_the_cell": {"Ag": 10, "Ge": 23, "Sb": 10, "Te": 55}, "density_g_per_cm3": 5.965, "youngs_modulus_gpa": 23.646, "mean_coordination": 3.184, "mean_bond_length_angstrom": 2.788, "formation_energy_ev_per_atom": 0.038, "bulk_modulus_gpa": 21.318, "shear_modulus_gpa": 8.99, "failures": [], "structure_from_the_learned_potential": {"cubic_cell_side_angstrom": 14.36, "positions_angstrom": {"Ag": [[7.477, 6.706, 5.629], [10.669, 0.092, 7.707], [11.005, 2.89, 6.442], [1.606, 5.58, 12.292], [3.17, 4.63, 0.346], [2.811, 11.187, 3.935], [2.452, 1.5, 5.995], [10.313, 11.651, 9.088], [7.719, 4.913, 1.074], [11.994, 9.899, 2.182]], "Ge": [[5.012, 12.33, 6.374], [5.391, 0.986, 4.502], [8.363, 8.722, 3.206], [9.007, 7.02, 13.968], [8.142, 12.034, 4.112], [11.306, 14.244, 1.651], [6.727, 3.37, 13.372], [13.426, 11.668, 13.411], [10.072, 10.855, 0.635], [2.55, 11.58, 11.524], [4.789, 0.577, 11.714], [0.598, 4.926, 8.334], [1.086, 10.208, 2.235], [7.651, 1.867, 4.328], [2.967, 7.972, 6.337], [13.186, 13.608, 4.704], [1.842, 0.491, 8.404], [12.102, 8.878, 12.09], [14.343, 13.221, 9.287], [13.237, 14.265, 11.255], [6.027, 7.172, 12.892], [12.613, 5.342, 13.703], [6.412, 11.968, 10.679]], "Sb": [[10.548, 14.124, 11.72], [10.932, 1.958, 3.456], [11.427, 7.127, 5.635], [2.724, 6.828, 3.891], [7.66, 2.551, 8.747], [13.369, 9.213, 6.193], [2.382, 0.201, 2.031], [0.233, 4.048, 2.732], [4.658, 4.432, 6.839], [10.552, 5.663, 10.331]], "Te": [[3.67, 2.451, 3.2], [13.456, 2.551, 11.079], [2.892, 10.549, 6.652], [8.308, 2.265, 1.866], [4.143, 12.837, 9.675], [11.865, 4.35, 2.2], [13.366, 1.893, 5.133], [5.315, 6.234, 0.938], [3.229, 2.383, 9.847], [11.205, 1.398, 13.908], [9.104, 6.274, 3.117], [7.297, 10.892, 6.77], [9.501, 8.108, 11.445], [8.961, 13.095, 1.503], [0.847, 9.762, 13.981], [3.376, 7.69, 12.634], [4.818, 7.023, 7.897], [5.294, 5.389, 4.242], [3.918, 11.434, 13.817], [10.404, 2.309, 9.246], [0.84, 6.013, 0.769], [8.056, 13.128, 8.998], [9.372, 7.585, 7.498], [3.592, 9.045, 2.305], [6.384, 9.376, 10.483], [1.938, 4.256, 6.087], [14.089, 8.229, 3.467], [10.279, 10.11, 4.337], [0.024, 10.718, 10.217], [5.098, 0.865, 7.058], [7.389, 1.424, 11.566], [5.316, 12.891, 3.586], [1.534, 13.589, 4.617], [9.131, 14.26, 5.314], [1.805, 2.801, 12.231], [6.256, 9.202, 4.718], [11.564, 7.697, 0.314], [13.247, 12.433, 1.758], [12.71, 12.709, 7.264], [0.822, 13.704, 12.901], [11.995, 9.533, 9.118], [8.334, 3.771, 5.977], [5.586, 4.881, 11.426], [12.459, 5.135, 7.364], [3.572, 9.231, 10.311], [6.234, 12.865, 13.18], [7.755, 9.525, 0.763], [9.967, 11.408, 12.35], [0.83, 7.719, 7.814], [0.268, 1.769, 1.049], [14.001, 2.078, 8.34], [7.59, 5.351, 9.477], [4.334, 2.192, 14.0], [9.972, 4.405, 12.785], [13.407, 6.511, 11.248]]}}, "structure_relaxed_by_dft": {"cubic_cell_side_angstrom": 14.515, "positions_angstrom": {"Ag": [[7.868, 6.131, 5.565], [10.45, 14.441, 7.821], [10.947, 2.985, 6.492], [1.541, 5.673, 12.252], [3.402, 4.705, 14.278], [2.983, 11.413, 4.165], [2.385, 1.672, 5.917], [10.041, 11.738, 9.136], [7.74, 4.976, 1.288], [12.312, 9.896, 2.152]], "Ge": [[5.722, 12.166, 6.119], [5.369, 0.828, 4.478], [8.576, 8.866, 3.138], [9.378, 6.936, 14.216], [8.358, 12.201, 3.732], [11.586, 14.346, 1.747], [6.766, 3.67, 13.688], [13.453, 11.866, 13.834], [10.365, 10.954, 0.51], [2.23, 11.776, 11.82], [5.164, 0.841, 12.008], [0.339, 5.197, 8.422], [1.288, 10.319, 2.411], [7.654, 1.757, 4.394], [3.247, 8.166, 6.443], [13.083, 13.928, 4.877], [1.847, 0.999, 8.383], [11.826, 9.225, 11.986], [0.157, 13.204, 8.997], [13.52, 14.209, 11.015], [5.978, 7.534, 13.138], [12.981, 5.466, 13.808], [6.026, 12.29, 10.752]], "Sb": [[10.831, 14.033, 11.639], [11.076, 2.059, 3.412], [11.697, 7.647, 5.441], [2.912, 6.889, 4.009], [7.707, 2.277, 9.381], [13.856, 9.566, 5.985], [2.17, 14.513, 2.251], [0.253, 4.108, 2.802], [4.629, 4.444, 7.007], [10.76, 5.683, 10.611]], "Te": [[3.525, 2.288, 3.292], [13.562, 2.46, 11.303], [3.398, 10.797, 6.862], [8.352, 2.339, 1.933], [3.669, 13.162, 9.974], [12.046, 4.442, 2.147], [13.344, 2.045, 5.339], [5.362, 6.286, 0.966], [3.223, 2.857, 9.876], [11.561, 1.051, 13.932], [9.287, 6.371, 3.139], [8.034, 10.065, 6.971], [9.375, 8.025, 11.579], [9.183, 13.265, 1.347], [0.881, 10.004, 14.262], [3.211, 7.805, 12.825], [4.921, 7.001, 8.098], [5.366, 5.289, 4.389], [3.728, 11.568, 14.035], [10.539, 2.233, 9.246], [1.108, 5.978, 0.827], [7.804, 13.288, 9.106], [9.483, 7.677, 7.341], [3.836, 9.149, 2.487], [6.088, 9.687, 10.477], [1.89, 4.417, 6.219], [14.44, 8.224, 3.526], [10.517, 10.353, 4.182], [14.188, 10.87, 10.381], [4.936, 0.275, 6.966], [7.826, 1.59, 12.236], [5.379, 12.977, 3.36], [1.333, 13.701, 4.893], [9.234, 14.306, 5.234], [1.809, 2.9, 12.28], [6.492, 9.292, 4.79], [11.916, 7.812, 0.23], [13.538, 12.507, 1.967], [12.587, 12.839, 7.319], [0.676, 13.844, 13.029], [11.863, 9.699, 9.148], [8.216, 3.439, 6.297], [5.574, 5.168, 11.715], [12.402, 5.439, 7.14], [3.361, 9.338, 10.474], [6.069, 13.052, 13.309], [7.993, 9.647, 0.698], [9.872, 11.415, 12.358], [0.943, 8.026, 7.75], [0.258, 1.778, 1.165], [13.999, 2.405, 8.524], [7.667, 5.144, 9.811], [4.629, 2.171, 14.372], [10.324, 4.441, 13.079], [13.519, 6.635, 11.248]]}}, "run_times": ["melt and quench on the learned potential PET-MAD-S 1.6 (with VASP's single points, to correct its pressure), 6 runs (98 to 102 atoms): 3,765 to 4,215 s each on 4 vCPUs (AMD EPYC, Intel Xeon).", "r²SCAN+rVV10 relaxation in VASP, 6 runs (98 to 102 atoms): 430 to 1,733 s each on 16 vCPUs (AMD EPYC, Intel Xeon).", "r²SCAN response to a field in VASP, with no result, 3 runs: 159 to 13,505 s each on 16 vCPUs (AMD EPYC, Intel Xeon).", "r²SCAN+rVV10 elastic constants in VASP, 6 runs (98 to 102 atoms): 586 to 1,242 s each on 16 vCPUs (AMD EPYC, Intel Xeon).", "HSE06 levels in VASP, 4 runs (98 to 102 atoms): 194 to 352 s each on 16 vCPUs (AMD EPYC, Intel Xeon).", "r²SCAN optical spectrum in VASP, 4 runs (98 to 102 atoms): 651 to 1,190 s each on 16 vCPUs (AMD EPYC, Intel Xeon).", "r²SCAN response to a field in VASP (98 atoms): 3,785 s on 16 vCPUs (AMD EPYC).", "r²SCAN+rVV10 force constants in VASP (98 atoms): 636 s on 16 vCPUs (AMD EPYC)."]}